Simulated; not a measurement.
{"property": "core-level binding energies and their shifts (XPS)", "surface": "dried amorphous SiO₂, with strained, exposed Si and 1.4 free OH per nm²", "species": "HfCp(NMe2)3 ((cyclopentadienyl)tris(dimethylamido)hafnium), adsorbed whole. Its Hf is bonded to 1 O of the surface; 2 of its N are each bonded to 1 Si of the surface.", "structure_from": "r²SCAN+rVV10 in our DFT code relaxed it, after a search with a learned potential. It's the lowest structure found in which the adsorbate stays whole, and its reactions, which may lead lower, weren't searched for.", "series": ["Core levels after adsorption of compounds of Hf on dried amorphous SiO₂, with strained, exposed Si and 1.4 free OH per nm², changing the ligands", "Core levels after adsorption of HfCp(NMe2)3 on amorphous SiO₂, changing how the surface is ended"], "slab": "The slab was cut from a glass that the learned potential PET-MAD-S 1.6 quenched from the melt, and that r²SCAN+rVV10 relaxed to zero stress. Its lower part is held, and the cut bonds there are capped with H or OH. That potential chose which silanols to condense, and annealed the top, and r²SCAN+rVV10 then chose among several forms. Here its cell has 58 O, 29 Si, 31 H, Hf, 11 C and 3 N in all, on 1.45 nm², which makes 0.69 of the added species per nm². This is one patch of 1.5 nm² of one glass, whose sites differ from each other and from other patches'. It has strained small rings, and hollows about 5 Å deep. Its two silanols are a vicinal pair, with no hydrogen bond. One top Si is strongly flattened, and may be unusually reactive. The clean face is metastable, as a rearranged form of a slab of 95 atoms lies about 2.4 eV lower in r²SCAN+rVV10.", "definition": "A binding energy is the energy that takes one electron out of that atom's core shell, with the other electrons relaxed and the nuclei held, as in the main line of an X-ray photoelectron spectrum (XPS). It counts from the clean face's vacuum level, with the substrate's own lines held where they are on the clean face, as spectra are aligned in practice. A measured spectrum counts from the sample's Fermi level, and so lies several eV lower, so it's the distances between the lines here, the substrate's included, that compare with one. A shift is this line less the other, so that a positive one is a higher binding energy. Its initial-state part is the change in the depth of the shell's Kohn–Sham level without a hole, and its final-state part is the rest, which is negative where the hole is better screened. Satellites, multiplets and vibrations are left out.", "method": "Plane-wave PAW DFT in VASP 6.6.1, in r²SCAN, HSE06 and PBEsol, all on that one structure, with a cutoff of 450 eV, real-space projectors, Gaussian smearing of 0.05 eV, the Γ point, and the Coulomb kernel cut off across the vacuum. The PAW files are O, Si_GW, H, Hf_sv_GW, C and N_GW. Each energy is the difference of two self-consistent total energies, with and without the hole (ΔSCF). The hole is spherical and has no spin, and the rest of the core is frozen. The runs have no spin. The electron leaves the slab. Our own classical correction turns the thin slab, with a hole in every cell, into a thick solid with one hole. It treats the hole as a charge in a layered dielectric (after Komsa and Pasquarello, Phys. Rev. Lett. 110, 095505, 2013), whose permittivity is the slab's own answer to a field in r²SCAN. With a hole the bands' fillings are held, with few or no empty bands, so VASP's warnings of too few bands and of their order are expected. The energy is minimised until a step gains under 3 meV, or for at most 16 steps (twice, if those still gain over 30), in PBEsol from the ground state's orbitals, and then in each other functional from the last one's. That aims at the state which grows out of the ground state, though where the hole pulls an empty level down, electrons can drift into it. Charges are Bader's, from critic2, and count the hole's own. They're only a rough guide to a shift, since a hole makes its atom's basin swell, and the border between two atoms of one element moves easily. So a species' gain of Bader electrons overstates what the hole draws from the slab, most of all where its atom is bonded to the surface. A bond here is a distance within about 0.4 Å of the sum of two covalent radii.", "scale": "The calculation gives only differences, so each functional is made to match one measured line of each element, which no shift depends on: Hf 4f7/2 at 14.2 eV from the Fermi level in hafnium (as given by the X-Ray Data Booklet), with HSE06 made to match r²SCAN on HfCl4 gas instead; N 1s at 405.52 eV in NH3 gas (as given by Jana and Herbert, 2023); C 1s at 290.84 eV in CH4 gas (as given by Wang and Chong, 2025); Si 2p3/2 at 107.1 eV in SiH4 gas (our estimate from the 107.3 eV that Ozaki et al., 2016 give for Si 2p, which we take for the doublet's centre); O 1s at 539.9 eV in H2O gas (as given by Ozaki et al., 2016). ", "known_errors": "Our lab check was on OH, water and small molecules on oxides, half of them on TiO₂. r²SCAN missed 14 measured shifts between two lines of one element in one sample by 0.30 eV on average, or 11% of their mean size (HSE06 by 0.31 eV and PBEsol by 0.29 eV), and by 1.1 at most, and had the right sign in 14 of the 14 of 0.2 eV or more. It missed 4 distances between lines of unlike elements by 0.34 eV on average, or 0.16% (HSE06 by 0.26 eV and PBEsol by 0.53 eV), and by 0.5 at most. That met our own marks. It had no case like this one, with such a species on this sort of substrate, so these values' errors may be larger. A transition metal's own line in a compound is less sure: r²SCAN missed 6 measured shifts of Ti, Cr, Fe and Co between gases by 0.45 eV on average, or 18% (HSE06 by 0.30 eV). The scale of Hf is set in a metallic crystal, and carries over to other materials less well. On such scales r²SCAN's binding energies of gases were off from measurements by -0.1 to +0.1 eV for Sn, -1.2 to -0.3 eV for Ti, -1.1 to -0.3 eV for Cr, +0.3 to +0.4 eV for Fe and +0.2 to +0.9 eV for Co (at most 0.3%), and no other element was tested. A distance between such a line and another element's has that error too, and shifts between like compounds should be surer. On the molecules by which we chose the PAW files, r²SCAN's shifts differed on average from those of all-electron PySCF, whose whole core relaxes, by 0.04 eV for Hf (2%; 3 molecules; 0.25 eV in the final-state part alone), 0.04 eV for N (1%; 8 molecules; 0.02 eV in the final-state part alone), 0.05 eV for C (1%; 10 molecules; 0.03 eV in the final-state part alone), 0.18 eV for Si (7%; 6 molecules; 0.11 eV in the final-state part alone) and 0.03 eV for O (2%; 8 molecules; 0.05 eV in the final-state part alone). In tests on a few insulators and semiconductors, a line moved by 0.03 eV on average and 0.16 at most with the holes twice as far apart, at the same coverage (21 holes, in PBEsol); by 0.03 eV on average and 0.10 at most with a thicker slab (9 holes, in PBEsol); by 0.01 eV on average and 0.08 at most with a finer k-mesh (15 holes, in PBEsol); by 0.03 eV on average and 0.13 at most with a cutoff of 600 eV and exact projectors (9 holes, in r²SCAN). Between our thin slabs of one compound, the distance of the substrate's own lines from each other varies by up to about 0.4 eV (0.7 in SrTiO₃). No shift of a surface species from a free molecule was checked against measurements, and such a one also has the error of the face's vacuum level. The lines are for this coverage, and include the field of the species in the other cells. In three PBEsol tests outside metals, a quarter of the coverage moved a line by 0.14 to 0.37 eV, or 14 to 27% of the species' change to the vacuum level. A line also depends on its structure: bonds 0.02 Å shorter moved one molecule's Hf 4f by 0.22 eV.", "doubts_on_the_structure": ["It counts as whole, but has 1 Hf–N bond stretched by over 18%, and so has gone part of the way to a reaction."], "substrate": {"about": "Its own lines are of a hole on one atom near the clean slab's middle, which is only 5 Å under its outermost atoms, moved by their initial-state shifts to the mean of that element's atoms there.", "binding_energy_eV": {"Si 2p3/2": {"r²SCAN": 108.81, "HSE06": 108.85, "PBEsol": 108.57}, "O 1s": {"r²SCAN": 538.17, "HSE06": 538.16, "PBEsol": 538.18}}, "standard_deviation_of_those_atoms'_levels_in_r²SCAN_eV": {"Si": 0.18, "O": 0.16}, "electronic_permittivity_in_the_slab's_middle_in_r²SCAN": 2.3, "change_of_the_vacuum_level_from_the_clean_face's_in_r²SCAN_eV": -1.44}, "lines": [{"line": "Hf 4f7/2", "atom": "Hf1", "which_is": "Hf in HfCp(NMe2)3, bonded to 3 N and 5 C, and to O of the surface", "atoms_like_it_with_itself": 1, "bond_lengths_ang": {"N": [2.02, 2.4, 2.49], "C": [2.48, 2.51, 2.52, 2.57, 2.59], "surface O": [2.04]}, "height_over_the_clean_face's_outermost_heavy_atom_ang": 1.3, "binding_energy_eV": {"r²SCAN": 22.41, "HSE06": 22.4, "PBEsol": 22.07}, "shifts": [{"from": "free HfCp(NMe2)3's Hf bonded to 3 N and 5 C", "eV": {"r²SCAN": 1.97, "HSE06": 2.02, "PBEsol": 1.9}, "initial-state_part_in_r²SCAN_eV": 2.63, "final-state_part_in_r²SCAN_eV": -0.66}], "in_r²SCAN": {"bader_charge_without_and_with_the_hole_e": [2.32, 2.27], "species'_gain_of_bader_electrons_with_the_hole": 0.22, "correction_for_the_hole's_images_already_included_eV": 2.47}}, {"line": "N 1s", "atom": "N2", "which_is": "N in HfCp(NMe2)3, bonded to 2 C and Hf, and to Si of the surface", "atoms_like_it_with_itself": 2, "bond_lengths_ang": {"C": [1.48, 1.48], "Hf": [2.49], "surface Si": [1.84]}, "height_over_the_clean_face's_outermost_heavy_atom_ang": 0.6, "binding_energy_eV": {"r²SCAN": 404.88, "HSE06": 404.98, "PBEsol": 405.04}, "shifts": [{"from": "free HfCp(NMe2)3's N bonded to 2 C and Hf (the mean of 3 such atoms, at 402.88 eV in r²SCAN, which lie from 402.71 to 402.98)", "eV": {"r²SCAN": 2.01, "HSE06": 2.11, "PBEsol": 1.96}, "initial-state_part_in_r²SCAN_eV": 2.6, "final-state_part_in_r²SCAN_eV": -0.59}], "in_r²SCAN": {"bader_charge_without_and_with_the_hole_e": [-1.45, -1.28], "species'_gain_of_bader_electrons_with_the_hole": 0.16, "range_of_the_like_atoms'_initial-state_shifts_from_this_one_eV": [0.0, 0.24], "correction_for_the_hole's_images_already_included_eV": 2.4}}, {"line": "C 1s", "atom": "C3", "which_is": "C in HfCp(NMe2)3, bonded to 3 H and N", "atoms_like_it_with_itself": 6, "bond_lengths_ang": {"H": [1.09, 1.09, 1.09], "N": [1.48]}, "height_over_the_clean_face's_outermost_heavy_atom_ang": 0.7, "binding_energy_eV": {"r²SCAN": 291.59, "HSE06": 291.65, "PBEsol": 291.52}, "shifts": [{"from": "free HfCp(NMe2)3's C bonded to 3 H and N", "eV": {"r²SCAN": 0.83, "HSE06": 0.89, "PBEsol": 0.79}, "initial-state_part_in_r²SCAN_eV": 1.47, "final-state_part_in_r²SCAN_eV": -0.64}], "in_r²SCAN": {"bader_charge_without_and_with_the_hole_e": [0.36, -0.78], "species'_gain_of_bader_electrons_with_the_hole": 0.1, "range_of_the_like_atoms'_initial-state_shifts_from_this_one_eV": [-0.29, 0.32], "correction_for_the_hole's_images_already_included_eV": 2.4}}, {"line": "N 1s", "atom": "N4", "which_is": "N in HfCp(NMe2)3, bonded to 2 C and Hf", "atoms_like_it_with_itself": 1, "bond_lengths_ang": {"C": [1.45, 1.47], "Hf": [2.02]}, "height_over_the_clean_face's_outermost_heavy_atom_ang": 2.4, "binding_energy_eV": {"r²SCAN": 404.3, "HSE06": 404.33, "PBEsol": 404.46}, "shifts": [{"from": "free HfCp(NMe2)3's N bonded to 2 C and Hf (the mean of 3 such atoms, at 402.88 eV in r²SCAN, which lie from 402.71 to 402.98)", "eV": {"r²SCAN": 1.42, "HSE06": 1.46, "PBEsol": 1.38}, "initial-state_part_in_r²SCAN_eV": 2.17, "final-state_part_in_r²SCAN_eV": -0.75}], "in_r²SCAN": {"bader_charge_without_and_with_the_hole_e": [-1.24, -1.19], "species'_gain_of_bader_electrons_with_the_hole": 0.14, "correction_for_the_hole's_images_already_included_eV": 2.52}}, {"line": "C 1s", "atom": "C5", "which_is": "C in HfCp(NMe2)3, bonded to H, 2 C and Hf", "atoms_like_it_with_itself": 5, "bond_lengths_ang": {"H": [1.08], "C": [1.41, 1.42], "Hf": [2.57]}, "height_over_the_clean_face's_outermost_heavy_atom_ang": 2.8, "binding_energy_eV": {"r²SCAN": 290.98, "HSE06": 291.1, "PBEsol": 291.0}, "shifts": [{"from": "free HfCp(NMe2)3's C bonded to H, 2 C and Hf", "eV": {"r²SCAN": 1.05, "HSE06": 1.07, "PBEsol": 1.02}, "initial-state_part_in_r²SCAN_eV": 1.63, "final-state_part_in_r²SCAN_eV": -0.58}], "in_r²SCAN": {"bader_charge_without_and_with_the_hole_e": [-0.19, -1.27], "species'_gain_of_bader_electrons_with_the_hole": 0.13, "range_of_the_like_atoms'_initial-state_shifts_from_this_one_eV": [-0.07, 0.03], "correction_for_the_hole's_images_already_included_eV": 2.53}}, {"line": "Si 2p3/2", "atom": "Si6", "which_is": "surface Si bonded to 4 O, and to N of the species", "atoms_like_it_with_itself": 1, "bond_lengths_ang": {"O": [1.67, 1.69, 1.74, 1.82], "species N": [1.84]}, "height_over_the_clean_face's_outermost_heavy_atom_ang": -1.0, "binding_energy_eV": {"r²SCAN": 108.4, "HSE06": 108.46, "PBEsol": 108.19}, "shifts": [{"from": "the substrate's own line", "eV": {"r²SCAN": -0.41, "HSE06": -0.39, "PBEsol": -0.38}, "initial-state_part_in_r²SCAN_eV": 0.09, "final-state_part_in_r²SCAN_eV": -0.5}], "in_r²SCAN": {"bader_charge_without_and_with_the_hole_e": [3.19, 3.25], "correction_for_the_hole's_images_already_included_eV": 2.33}}, {"line": "Si 2p3/2", "atom": "Si7", "which_is": "surface Si bonded to 4 O, and to N of the species", "atoms_like_it_with_itself": 1, "bond_lengths_ang": {"O": [1.68, 1.7, 1.71, 1.99], "species N": [1.84]}, "height_over_the_clean_face's_outermost_heavy_atom_ang": -1.4, "binding_energy_eV": {"r²SCAN": 109.01, "HSE06": 109.1, "PBEsol": 108.75}, "shifts": [{"from": "the substrate's own line", "eV": {"r²SCAN": 0.2, "HSE06": 0.25, "PBEsol": 0.18}, "initial-state_part_in_r²SCAN_eV": 0.7, "final-state_part_in_r²SCAN_eV": -0.5}], "in_r²SCAN": {"bader_charge_without_and_with_the_hole_e": [3.19, 3.21], "correction_for_the_hole's_images_already_included_eV": 2.31}}, {"line": "O 1s", "atom": "O8", "which_is": "surface O bonded to 2 Si, and to Hf of the species", "atoms_like_it_with_itself": 1, "bond_lengths_ang": {"Si": [1.69, 1.99], "species Hf": [2.04]}, "height_over_the_clean_face's_outermost_heavy_atom_ang": -0.6, "binding_energy_eV": {"r²SCAN": 537.02, "HSE06": 537.02, "PBEsol": 537.11}, "shifts": [{"from": "the substrate's own line", "eV": {"r²SCAN": -1.15, "HSE06": -1.14, "PBEsol": -1.07}, "initial-state_part_in_r²SCAN_eV": -0.21, "final-state_part_in_r²SCAN_eV": -0.94}], "in_r²SCAN": {"bader_charge_without_and_with_the_hole_e": [-1.49, -0.89], "correction_for_the_hole's_images_already_included_eV": 2.36}}], "agreement_of_the_functionals": {"shifts_whose_sign_they_agree_on": 8, "shifts_whose_sign_they_disagree_on": 0, "their_mean_span": "0.08 eV, or 7% of the shifts' mean size"}, "clean_face's_top_atoms'_binding_energies_in_r²SCAN_eV": ["O bonded to H and Si, 0.3 Å deep: 538.64", "Si bonded to 4 O, 1.1 Å deep: 109.34", "O bonded to 2 Si, 1.6 Å deep: 537.91"], "structure": {"about": "In Å, with z along the outward normal. The atoms with lines are numbered, and the rest of the species and the slab's nearest atoms follow.", "cell_ang": [[12.048, 0.0, 0.0], [-0.184, 12.041, 0.0], [0.0, 0.0, 25.0]], "atoms": ["Hf1 0.00 0.00 0.00", "N2 -1.63 1.76 -0.67", "C3 2.07 -2.61 -0.59", "N4 1.03 1.33 1.13", "C5 -0.19 -2.09 1.47", "Si6 -0.88 1.58 -2.34", "Si7 1.31 -1.01 -2.72", "O8 0.41 0.57 -1.91", "C -1.18 -2.16 0.46", "C -0.51 -1.03 2.33", "C -1.67 -0.40 1.84", "C -2.10 -1.12 0.69", "H -1.23 -2.89 -0.34", "H 0.64 -2.77 1.59", "H 0.06 -0.74 3.19", "H -2.17 0.46 2.27", "H -2.97 -0.92 0.09", "C 3.13 -0.50 -0.78", "N 1.84 -1.19 -0.97", "H 3.38 -0.44 0.28", "H 3.93 -1.04 -1.30", "H 3.09 0.51 -1.19", "H 1.17 -3.20 -0.75", "H 2.87 -3.04 -1.19", "H 2.36 -2.65 0.46", "C 1.01 1.75 2.52", "C 1.94 2.23 0.41", "H 0.23 1.25 3.08", "H 1.97 1.57 3.01", "H 0.82 2.83 2.58", "H 2.98 2.07 0.71", "H 1.85 2.10 -0.67", "H 1.70 3.27 0.62", "C -3.10 1.58 -0.57", "C -1.36 2.98 0.13", "H -3.60 2.47 -0.95", "H -3.43 0.73 -1.15", "H -3.38 1.46 0.48", "H -0.32 3.25 0.11", "H -1.66 2.78 1.17", "H -1.94 3.82 -0.24", "O -1.26 1.95 -3.92", "O 2.04 0.16 -3.67", "O -0.20 -1.78 -2.67", "O 2.33 -2.25 -3.31", "O 0.07 3.03 -2.17", "O -1.95 0.11 -2.50", "H 3.84 -8.83 -1.45", "O -0.93 5.47 -1.84", "O -3.06 -2.31 -2.30", "O 4.22 -5.40 -1.82", "Si -0.57 1.38 -5.25", "O -0.27 -0.21 -5.12", "O 4.15 -7.93 -1.31", "Si 0.21 4.56 -2.58", "Si -1.81 -1.40 -2.96", "O 0.30 -2.76 -5.15", "H -1.39 6.09 -2.40", "Si 2.21 0.92 -5.09", "Si 3.50 -2.66 -4.35", "O 4.49 -3.84 -3.83", "O 1.67 5.19 -2.11", "Si 5.37 -4.73 -2.81", "O 4.47 -1.39 -4.70", "O 0.96 1.95 -5.36"]}, "run_times": ["the ground state of a slab in VASP, in PBEsol and then r²SCAN and then HSE06, with its answer to a field (133 atoms): 1,843 s on 16 vCPUs (AMD EPYC).", "a core hole of a slab in VASP, in PBEsol and then r²SCAN and then HSE06, 8 runs (133 atoms): 674 to 1,076 s each on 16 vCPUs (AMD EPYC)."]}